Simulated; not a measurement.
{"formula": "YPt2Ge2", "space_group": "C2/m", "property": "orbital make-up of the electronic states", "method": {"name": "r²SCAN, with Löwdin's projections of the states", "program": "our DFT code", "known_error": "In our tests on 61 crystals, our DFT code and VASP agreed within 0.05 eV on a centre and 1 point on a share nine times in ten, but another choice of orbitals often changes a share by 10 to 60% of itself, and typically moves a centre by 0.1 eV, or by 0.3 for an early metal's d and 0.7 for a metal's p."}, "notes": ["Our DFT code projects the states on free atoms' orbitals, made orthogonal by Löwdin's method, and our own script averages over energy, so counts and shares are approximate.", "A shell's centre is the mean energy of the middle 80% of its filled states, over all its element's atoms, and its marks are the means around their 10% and 90% points. Its count includes its share of the bonds, so a formally empty shell has one too.", "Energies are from the Fermi level, and states are counted down to −12 eV, or −17 for Y 4d, Ge 4s and Ge 4p. A shell may have gaps between its marks, so its centre is a mean and needn't be a level. Weight in a distant band can pull a mark far out, and the centre too.", "Densities of states are of both spins, and are converged to about 5%, except beside narrow peaks and in dips. Those at the Fermi level are averaged over about 0.1 eV, so beside a steep edge they take in its tail.", "The rest of the states lies in shells that aren't named, such as most elements' outer s, or in no orbital, as between the atoms. Most metals' empty p shells aren't projected on, so their neighbours' counts and shares take in part of that weight.", "The d shell of Y is wide enough to take in part of the neighbours' states, so its weight in the filled states and at the Fermi level can be too high.", "These states are calculated without spin–orbit coupling, which would split Pt 5d."], "structure": {"cell": {"a": 5.668, "b": 6.836, "c": 5.466, "beta": 118.47}, "sites": [["Y", "2a", 0, 0, 0], ["Pt", "4h", 0, 0.216, 0.5], ["Ge", "4i", 0.4031, 0, 0.7392]], "relaxed_in": "r²SCAN", "starting_structure": "a calculated one from the Alexandria database"}, "values": {"filled_shells": {"Y 4d": {"electrons_per_atom": 2.0, "centre_eV": -3.02, "lower_mark_eV": -8.3, "upper_mark_eV": -0.4}, "Pt 5d": {"electrons_per_atom": 9.0, "centre_eV": -4.09, "lower_mark_eV": -6.1, "upper_mark_eV": -2.1}, "Ge 4s": {"electrons_per_atom": 1.4, "centre_eV": -9.54, "lower_mark_eV": -11.6, "upper_mark_eV": -2.9}, "Ge 4p": {"electrons_per_atom": 2.9, "centre_eV": -4.19, "lower_mark_eV": -7.5, "upper_mark_eV": -1.0}}, "states_at_the_fermi_level_per_eV_per_atom": 0.35, "mean_states_per_eV_per_atom_in_ranges_from_the_fermi_level": {"−1.5 to 0 eV": 0.43, "−0.3 to 0 eV": 0.33, "0 to 0.3 eV": 0.39, "0 to 1.5 eV": 0.36}, "shares_at_the_fermi_level_percent": {"Pt 5d": 33, "Ge 4p": 26, "Y 4d": 26, "Ge 4s": 4, "the rest": 11}, "states_at_the_fermi_level_per_eV_per_atom_of_its_element": {"Y 4d": 0.45, "Pt 5d": 0.29, "Ge 4s": 0.037, "Ge 4p": 0.23}}, "ground_state": {"method": "r²SCAN", "program": "our DFT code", "energy_above_hull_meV_per_atom": 38, "magnetic_order": "none"}, "notes_on_the_results": {"notes": ["Within 1.5 eV of the Fermi level the density of states, per eV and atom and averaged over about 0.1 eV, is highest (0.59) at the lower end of that range. Within 1.5 eV of the Fermi level it is lowest (0.31) at the upper end of that range.", "The remaining notes are on the crystal's structure and ground state.", "The crystal lies 38 meV per atom above another structure of this formula, one built by analogy with a form of LaPt₂Ge₂, in space group P2_1/c."]}, "run_times": {"this_property": ["Our DFT code, r²SCAN single point with density of states (5 atoms, 648 k-points, 3,584-point k-mesh for the density of states): 33 s on 16 vCPUs (Intel Xeon)."]}}